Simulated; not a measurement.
{"formula": "La8P3Se4S", "space_group": "R-3m", "property": "electric field gradients and quadrupole couplings", "method": {"name": "r²SCAN+rVV10", "program": "dft", "known_error": "In our tests on 74 crystals, 83 quadrupole couplings of various elements lay typically 10% from the measured ones, and within 25% four times in five, though small ones can be far off."}, "notes": ["The gradients are for atoms at rest. Vzz is the tensor's principal value of largest size. A coupling is the size of eQVzz/h, for the isotope's tabulated quadrupole moment Q (Stone, IAEA, INDC(NDS)-0833, 2021). A site's number counts its element's sites in the structure's order."], "caution": "Some of these results are doubtful; see the notes after them.", "structure": {"cell": {"a": 8.504, "c": 21.128}, "sites": [["La", "6c", 0, 0, 0.2446], ["La", "18h", 0.1654, 0.8346, 0.0887], ["P", "9d", 0.5, 0, 0.5], ["Se", "3a", 0, 0, 0], ["Se", "9e", 0.5, 0, 0], ["S", "3b", 0, 0, 0.5]], "relaxed_in": "r²SCAN+rVV10", "starting_structure": "a calculated one from the Alexandria database"}, "values": {"sites": {"La1": {"Vzz_1e21_V_per_m2": 0.15, "asymmetry": 0.0, "Vzz_axis": "along c", "isotope": "139La", "quadrupole_coupling_size_MHz": 0.754, "highest_NQR_line_MHz": 0.162}, "La2": {"Vzz_1e21_V_per_m2": 4.1, "asymmetry": 0.06, "Vzz_axis": "along its bonds to S and Se", "isotope": "139La", "quadrupole_coupling_size_MHz": 20.4, "highest_NQR_line_MHz": 4.38}, "P": {"Vzz_1e21_V_per_m2": -0.38, "asymmetry": 0.83}, "Se1": {"Vzz_1e21_V_per_m2": -0.67, "asymmetry": 0.0}, "Se2": {"Vzz_1e21_V_per_m2": -0.96, "asymmetry": 0.76}, "S": {"Vzz_1e21_V_per_m2": 0.5, "asymmetry": 0.0, "isotope": "33S", "quadrupole_coupling_size_MHz": 0.834, "highest_NQR_line_MHz": 0.417}}}, "ground_state": {"method": "r²SCAN+rVV10", "program": "dft", "energy_above_hull_meV_per_atom": 0, "magnetic_order": "none"}, "notes_on_the_results": {"notes": ["At P, Se1, Se2 and S, a coarser mesh of k-points may change the gradient by up to a quarter, or by 0.04 × 10²¹ V/m² where it is small.", "Where the asymmetry is near 1, Vzz's sign and axis say little."]}, "run_times": {"this_property": ["r²SCAN+rVV10 single point with electric field gradients, 2 runs (16 atoms): 19 s (6×6×6 k-mesh) and 24 s (432 k-points) on 16 vCPUs (Intel Xeon)."]}}